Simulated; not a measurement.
{"formula": "Cu6ZnSn", "space_group": "P-6m2", "property": "Bader charges", "method": {"name": "r²SCAN, with Bader's analysis of the density", "program": "our DFT code", "known_error": "In our tests on over 100 crystals, our DFT code's and VASP's mean charges of an element differed by 0.01 e in the median, and by about 0.3 e at most, in perchlorates, where our DFT code's match a calculation with all the electrons."}, "notes": ["A Bader charge is not an oxidation state: in a salt it's usually smaller, and in an alloy it also counts how the atoms share the space.", "Our own script averages the atoms' charges, and gives any maximum of the density on a bond between two like atoms of a non-metal or metalloid to those atoms.", "Electrons between the atoms, as in an electride, count as an atom's unless the density has a maximum there.", "The values leave out spin–orbit coupling.", "The remaining notes are on the crystal's structure and ground state.", "r²SCAN puts grey tin, the reference for Sn, about 0.1 eV per atom too far below white tin, the metal (against the real difference in Mehl et al., arXiv:2010.07168). So a metal's formation energy can be about 0.1 eV too high for each Sn atom, as our fit to measured intermetallics also finds, with a wide scatter. That changes its energy above the hull only where elemental Sn is a competing phase."], "values": {"mean_charges_e": {"Cu": -0.08, "Zn": 0.23, "Sn": 0.27}, "mean_basin_volumes_Å3": {"Cu": 12.4, "Zn": 12.6, "Sn": 16.9}}, "structure": {"cell": {"a": 5.293, "c": 4.274}, "sites": [["Cu", "3j", 0.5084, 0.4916, 0], ["Cu", "3k", 0.8323, 0.1677, 0.5], ["Zn", "1a", 0, 0, 0], ["Sn", "1d", "1/3", "2/3", 0.5]], "relaxed_in": "r²SCAN", "starting_structure": "a calculated one from the Alexandria database"}, "ground_state": {"method": "r²SCAN", "program": "our DFT code", "energy_above_hull_meV_per_atom": 36, "magnetic_order": "none"}, "run_times": {"this_property": ["Our DFT code, r²SCAN single point with Bader charges (8 atoms, 1,200 k-points): 68 s on 4 vCPUs (Intel Xeon)."]}}